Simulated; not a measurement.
{"formula": "LaRu4Sb12", "space_group": "Im-3", "property": "relaxed structure and ground state", "method": {"name": "AM05", "program": "VASP 6.6.1", "in_general": "The crystal is relaxed with density functional theory in VASP, a plane-wave PAW code, using AM05, a GGA functional, with spin. DFT starts from a learned potential's guess (PET-MAD or PET-OMat) where that lies near the starting structure, and from the starting structure too where the guess goes far. A few collinear magnetic orders are tried wherever a moment survives, and the relaxation keeps the starting symmetry unless such an order lowers it. All this is at 0 K, for perfectly ordered crystals, without zero-point energy, spin–orbit coupling, a Hubbard U or long-range dispersion forces. VASP gives the energies, forces and stresses, and our own optimiser moves the atoms and the cell, with the stress corrected for the finite cutoff."}, "values": {"volume_Å3_per_atom": 23.34, "density_g_per_cm3": 8.39, "formation_energy_eV_per_atom": -0.366, "band_gap_eV": 0.0, "magnetic_order": "none"}, "structure": {"cell": {"a": 9.258}, "sites": [["La", "2a", 0, 0, 0], ["Ru", "8c", 0.25, 0.25, 0.25], ["Sb", "24g", 0, 0.1588, 0.3406]], "relaxed_in": "AM05", "starting_structure": "a calculated one from the Materials Project", "before_relaxation": {"space_group": "Im-3", "cell": {"a": 9.337}, "sites": [["La", "2a", 0, 0, 0], ["Ru", "8c", 0.25, 0.25, 0.25], ["Sb", "24g", 0, 0.1586, 0.3412]]}}, "notes_on_the_results": {"notes": ["Relaxed LaRu₄Sb₁₂: space group Im-3, 17 atoms in the primitive cell, 23.34 Å³ per atom, 8.39 g/cm³", "Neighbours: La has 12 Sb at 3.48 Å [distorted icosahedron]. Ru has 6 Sb at 2.60 Å [octahedron, angles 84 to 96°]. Sb has 2 Ru at 2.60 Å (126° apart), 2 Sb at 2.94 and 2.95 Å and 1 La at 3.48 Å.", "Formation energy: −0.366 eV per atom, from double hcp La (space group P6_3/mmc), hcp Ru (space group P6_3/mmc) and rhombohedral Sb (space group R-3m).", "Magnetism: no moments survive from a start with parallel spins.", "Band gap (AM05): none, so it is a metal. Its Fermi level lies about 0.7 eV below a gap of about 0.3 eV, with 1 hole between them for every 17 atoms. The density of states at the Fermi level, averaged over about 0.1 eV, is 0.49 per eV per atom."]}, "run_times": {"this_calculation": ["VASP, AM05 single point, 2 runs (17 atoms): 82 s (3×3×3 k-mesh, spin-polarised, light settings) and 1.9 min (5×5×5 k-mesh) on 32 vCPUs (Intel Xeon).", "The learned potential PET-OMat, finite-difference Hessian to precondition DFT's relaxation (17 atoms): 11 s on 4 vCPUs (AMD EPYC).", "VASP, AM05 relaxation (17 atoms, 4×4×4 k-mesh, 4 steps): 4.2 min on 32 vCPUs (AMD EPYC).", "VASP, AM05 single point with band energies (17 atoms, 5×5×5 k-mesh, bands at 23 k-points): 4.7 min on 32 vCPUs (Intel Xeon).", "Together these used 6.5 vCPU-hours."]}}